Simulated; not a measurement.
{"material": "amorphous Ta₅₁Mg₂₉Si₁₂Hf₈ oxide", "family": "amorphous high-κ oxides", "design": {"base": "Ta", "second": "Si", "second_percent": 12, "third": "Mg", "third_percent": 29, "fourth": "Hf", "fourth_percent": 8, "nitrogen": 0}, "nominal_atomic_percent": {"Hf": 2.7, "Mg": 9.78, "O": 66.27, "Si": 4.05, "Ta": 17.2}, "method": "One cell of this glass, which learned potentials quenched from the melt and DFT then relaxed. One cell's values scatter about the glass's. Springs kept the hot anions from pairing. So fast a quench leaves more disorder than a real glass has, and the composition may really crystallise or unmix. VASP then calculated the cells in r²SCAN+rVV10 at one k-point, without spin. A cell counts as relaxed if no force is over 0.15 eV/Å. A learned potential proposes how the ions follow a strain or a field, and directions in which it slides are pinned. That can leave one cell's modulus a fifth too high. The moduli are Voigt's averages, an upper bound. Neighbours are counted within 1.32 times the cation's usual distance to its three nearest anions, and their means are over the cations. The mean bond length averages each kind of bond's median. The formation energy is from the elements' crystals and molecules, whose runs had their own cutoff and k-meshes, with no correction. The electrons' responses are plain r²SCAN's. The spectrum is of independent electrons on a finer mesh, with the empty bands raised by HSE06's shift. Tauc's line is fitted where α is 30,000 to 200,000 per cm, and no gap is given where it ends well below the cells' lowest transitions. The index is at 633 nm, from ε∞ in a finite field, with that spectrum's dispersion.", "check_against_measurements": {"summary": "Against measurements on dense films and bulk glasses of oxides and oxynitrides, this method's mean error, and its root-mean-square error in a change, were: density 1% low and 5% (45 cases); Young's modulus 18% low and 21% (29 cases); index 1% high and 3% (34 cases); dielectric constant κ 3% low and 37% (76 cases); Tauc gap 13% low and 23% (31 cases, and 1 with no value). Over amorphous materials of all sorts, they were 1% high and 2% for 50 bond lengths, and 1% high and 13% for 53 coordination numbers. No formation energy or thermal conductivity was compared.", "properties": {"density": {"bar": "met", "least_change_taken_as_resolved": "12%"}, "Young's modulus": {"bar": "missed, with an error in a change of 21% (23% among films), against a bar of 11% and 64% for predicting no change", "least_change_taken_as_resolved": "26%"}, "refractive index": {"bar": "missed, with an error in a change of 4.1% among films, against a bar of 3.5% and 19% for predicting no change", "least_change_taken_as_resolved": "7%"}, "dielectric constant κ": {"bar": "missed, with an error in a change of 37% (45% among films), against a bar of 15% and 90% for predicting no change", "least_change_taken_as_resolved": "57%"}, "Tauc gap": {"bar": "missed, with an error in a change of 23%, against a bar of 9% and 39% for predicting no change", "least_change_taken_as_resolved": "26%"}, "mean bond length": {"bar": "missed, with an error in a change of 2.7% among films, against a bar of 2% and 22% for predicting no change", "least_change_taken_as_resolved": "4%"}, "mean coordination number": {"bar": "missed, with an error in a change of 13% (15% among films), against a bar of 10% and 69% for predicting no change", "least_change_taken_as_resolved": "17%"}}}, "atoms_in_the_cell": {"Hf": 3, "Mg": 10, "O": 69, "Si": 4, "Ta": 18}, "density_g_per_cm3": 6.04, "youngs_modulus_gpa": 77.429, "mean_coordination": 5.257, "mean_bond_length_angstrom": 1.967, "formation_energy_ev_per_atom": -3.047, "static_dielectric_constant": 14.509, "refractive_index": 1.887, "tauc_gap_ev": 5.061, "bulk_modulus_gpa": 69.817, "shear_modulus_gpa": 29.437, "electronic_dielectric_constant": 3.448, "hse06_gap_between_levels_at_gamma_ev": 4.689, "failures": [], "structure_from_the_learned_potential": {"cubic_cell_side_angstrom": 11.333, "positions_angstrom": {"Hf": [[3.476, 1.613, 4.971], [7.971, 0.362, 9.166], [2.863, 5.321, 4.257]], "Mg": [[10.432, 10.575, 3.943], [10.776, 0.982, 8.128], [0.941, 3.766, 9.918], [5.85, 4.434, 4.976], [3.1, 2.753, 2.192], [9.619, 3.601, 7.889], [4.997, 10.827, 3.071], [1.94, 3.726, 7.288], [2.511, 7.161, 6.605], [8.875, 9.642, 6.981]], "O": [[2.318, 9.641, 2.528], [10.047, 1.678, 3.812], [10.143, 5.662, 2.62], [6.344, 8.099, 0.335], [8.515, 7.773, 7.226], [0.696, 9.389, 4.613], [6.566, 10.65, 10.23], [9.103, 2.033, 9.025], [1.608, 5.146, 8.655], [4.304, 4.283, 8.491], [5.418, 3.008, 10.458], [10.543, 2.434, 1.291], [9.702, 6.737, 4.945], [4.366, 6.102, 10.928], [6.626, 2.297, 5.87], [3.379, 0.953, 3.003], [7.326, 6.078, 9.673], [8.568, 0.819, 11.247], [6.088, 5.964, 6.328], [4.441, 8.206, 6.375], [9.26, 7.008, 0.504], [5.193, 0.33, 4.935], [6.79, 5.368, 1.192], [4.83, 5.924, 3.939], [2.752, 11.057, 5.574], [8.831, 7.965, 2.846], [7.591, 0.878, 3.577], [8.105, 3.512, 0.017], [4.189, 10.71, 1.095], [2.899, 7.468, 4.589], [9.252, 9.416, 5.057], [6.533, 1.905, 1.552], [2.752, 7.049, 2.008], [4.551, 4.028, 1.465], [9.561, 10.756, 8.489], [4.019, 3.464, 4.384], [10.376, 4.09, 10.015], [2.137, 4.942, 11.052], [0.048, 2.894, 7.382], [7.544, 3.916, 3.984], [1.308, 0.052, 8.198], [0.18, 1.682, 10.113], [1.838, 2.375, 5.845], [4.245, 1.857, 6.995], [0.971, 2.508, 3.543], [4.175, 9.167, 10.097], [1.707, 10.666, 11.107], [11.162, 0.377, 5.879], [0.857, 6.274, 4.105], [2.545, 5.227, 6.155], [0.023, 7.952, 2.126], [3.42, 7.179, 8.452], [5.006, 8.958, 3.585], [7.151, 7.795, 4.774], [6.264, 1.514, 8.488], [3.845, 0.721, 9.738], [2.449, 2.626, 9.103], [8.446, 4.961, 7.446], [10.774, 4.249, 4.917], [1.621, 8.791, 7.133], [2.358, 1.677, 0.606], [4.815, 10.559, 7.596], [9.342, 2.367, 6.137], [6.238, 8.093, 8.486], [9.405, 10.746, 2.264], [2.298, 4.504, 2.442], [6.597, 10.371, 1.672], [0.54, 0.308, 2.361], [7.45, 11.023, 7.104]], "Si": [[8.734, 7.991, 4.488], [11.203, 1.783, 2.611], [9.943, 7.158, 1.987], [10.671, 5.675, 4.179]], "Ta": [[5.858, 0.58, 6.688], [7.936, 0.296, 1.742], [5.437, 9.765, 0.015], [1.278, 10.381, 6.313], [6.276, 3.474, 0.694], [4.489, 2.303, 8.913], [11.269, 2.427, 5.421], [8.076, 2.338, 4.685], [4.631, 8.791, 8.226], [7.451, 6.637, 0.06], [3.267, 5.516, 1.103], [3.283, 5.565, 9.371], [1.562, 8.149, 3.323], [2.291, 11.286, 1.49], [7.395, 6.409, 7.641], [9.687, 2.612, 10.873], [1.885, 0.794, 9.874], [5.257, 7.622, 4.749]]}}, "structure_relaxed_by_dft": {"cubic_cell_side_angstrom": 11.303, "positions_angstrom": {"Hf": [[3.464, 1.602, 4.959], [7.958, 0.354, 9.13], [2.84, 5.28, 4.26]], "Mg": [[10.422, 10.548, 3.954], [10.757, 0.999, 8.144], [0.944, 3.777, 9.932], [5.827, 4.428, 4.933], [3.065, 2.752, 2.172], [9.599, 3.614, 7.887], [4.994, 10.804, 3.055], [1.929, 3.705, 7.294], [2.498, 7.135, 6.598], [8.875, 9.608, 6.963]], "O": [[2.325, 9.636, 2.567], [10.011, 1.714, 3.791], [10.122, 5.634, 2.601], [6.335, 8.074, 0.326], [8.504, 7.744, 7.216], [0.69, 9.343, 4.624], [6.57, 10.597, 10.187], [9.074, 2.034, 8.991], [1.597, 5.12, 8.647], [4.319, 4.272, 8.46], [5.419, 2.986, 10.448], [10.531, 2.451, 1.283], [9.649, 6.715, 4.923], [4.397, 6.055, 10.897], [6.614, 2.299, 5.847], [3.367, 0.961, 2.986], [7.289, 6.014, 9.621], [8.561, 0.827, 11.211], [6.038, 5.952, 6.287], [4.418, 8.194, 6.35], [9.25, 6.985, 0.47], [5.185, 0.324, 4.903], [6.77, 5.362, 1.217], [4.796, 5.898, 3.883], [2.749, 11.018, 5.547], [8.776, 7.924, 2.817], [7.577, 0.869, 3.585], [8.083, 3.528, 0.021], [4.178, 10.696, 1.09], [2.895, 7.423, 4.588], [9.221, 9.392, 5.034], [6.529, 1.886, 1.564], [2.731, 7.07, 1.994], [4.531, 4.0, 1.481], [9.561, 10.732, 8.455], [4.003, 3.454, 4.374], [10.342, 4.086, 9.952], [2.149, 4.95, 11.035], [0.048, 2.875, 7.373], [7.514, 3.925, 3.932], [1.306, 0.071, 8.169], [0.173, 1.685, 10.085], [1.838, 2.373, 5.845], [4.241, 1.844, 6.969], [0.988, 2.51, 3.538], [4.151, 9.135, 10.076], [1.701, 10.621, 11.085], [11.132, 0.369, 5.82], [0.851, 6.261, 4.109], [2.534, 5.198, 6.161], [0.009, 7.94, 2.138], [3.408, 7.153, 8.421], [4.97, 8.933, 3.54], [7.109, 7.791, 4.763], [6.265, 1.504, 8.461], [3.843, 0.714, 9.72], [2.46, 2.633, 9.103], [8.402, 4.932, 7.38], [10.747, 4.245, 4.917], [1.632, 8.768, 7.137], [2.325, 1.678, 0.594], [4.806, 10.54, 7.576], [9.319, 2.371, 6.125], [6.217, 8.061, 8.453], [9.388, 10.705, 2.281], [2.282, 4.511, 2.427], [6.579, 10.342, 1.675], [0.532, 0.305, 2.378], [7.447, 10.982, 7.077]], "Si": [[8.688, 7.975, 4.46], [11.178, 1.789, 2.603], [9.906, 7.132, 1.961], [10.631, 5.662, 4.165]], "Ta": [[5.856, 0.575, 6.657], [7.923, 0.293, 1.745], [5.428, 9.733, 0.014], [1.281, 10.363, 6.327], [6.261, 3.472, 0.723], [4.496, 2.307, 8.891], [11.239, 2.42, 5.413], [8.065, 2.356, 4.659], [4.605, 8.77, 8.203], [7.431, 6.598, 0.041], [3.282, 5.528, 1.118], [3.28, 5.547, 9.35], [1.548, 8.121, 3.331], [2.288, 11.235, 1.504], [7.359, 6.389, 7.606], [9.655, 2.611, 10.838], [1.892, 0.794, 9.877], [5.209, 7.597, 4.717]]}}, "run_times": ["melt and quench on the learned potential PET-MAD-S 1.6 (with VASP's single points, to correct its pressure), 6 runs (97 to 104 atoms): 5,384 to 6,916 s each on 4 vCPUs (AMD EPYC).", "r²SCAN+rVV10 relaxation in VASP, 6 runs (97 to 104 atoms): 283 to 1,021 s each on 16 vCPUs (AMD EPYC, Intel Xeon).", "r²SCAN response to a field in VASP, 4 runs (97 to 104 atoms): 1,060 to 1,998 s each on 16 vCPUs (AMD EPYC, Intel Xeon).", "r²SCAN+rVV10 force constants in VASP, 4 runs (97 to 104 atoms): 538 to 1,090 s each on 16 vCPUs (AMD EPYC, Intel Xeon).", "r²SCAN+rVV10 elastic constants in VASP, 6 runs (97 to 104 atoms): 828 to 1,269 s each on 16 vCPUs (AMD EPYC, Intel Xeon).", "HSE06 levels in VASP, 4 runs (97 to 104 atoms): 219 to 363 s each on 16 vCPUs (AMD EPYC).", "r²SCAN optical spectrum in VASP, 4 runs (97 to 104 atoms): 629 to 1,020 s each on 16 vCPUs (AMD EPYC)."]}